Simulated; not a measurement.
{"formula": "FeH2Cl2", "space_group": "Cccm", "property": "band gap", "method": {"name": "HSE06, without phonons or spin–orbit coupling", "program": "dft", "known_error": "In our tests on 44 magnetic insulators of 3d metals, HSE06 missed the measured gap, mostly an edge of absorption, by 0.7 eV on average, and was usually too wide."}, "notes": ["Whether the gap is direct is judged in the zone of the magnetic cell, which is twice as large as the crystal's primitive cell and folds its bands.", "Excitations within a partly filled d shell can absorb light far below this gap.", "The remaining notes are on the crystal's structure and ground state.", "r²SCAN+U+rVV10 can choose the wrong magnetic order, or give one to a crystal that really has none."], "values": {"band_gap_eV": 3.58, "gap_type": "indirect", "least_direct_gap_eV": 3.63, "sizes_of_the_largest_moments_within_atomic_spheres_μB": {"Fe": 3.5}}, "structure": {"cell": {"a": 5.355, "b": 5.513, "c": 12.793}, "sites": [["Fe", "4a", 0, 0, 0.25], ["H", "8l", 0.199, 0.296, 0], ["Cl", "8k", 0.25, 0.25, 0.3518]], "relaxed_in": "r²SCAN+U+rVV10 (U = 2.5 eV on Fe)", "starting_structure": "a calculated one from the Alexandria database"}, "ground_state": {"method": "r²SCAN+U+rVV10", "program": "dft", "energy_above_hull_meV_per_atom": 59, "band_gap_eV": 2.84, "magnetic_order": "antiferromagnetic"}, "notes_on_the_results": {"notes": ["The remaining notes are on the crystal's structure and ground state.", "The crystal's relaxation began in space group C2/c with 10 atoms in the primitive cell, and ended within 0.03 Å of the higher symmetry of space group Cccm."]}, "run_times": {"this_property": ["HSE06 single point with band energies (20 atoms, 18 k-points, bands at 7 k-points, spin-polarised): 56 s on 16 vCPUs (Intel Xeon)."]}}